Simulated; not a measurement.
{"formula": "MnPt5Cu2", "space_group": "I4/mmm", "property": "magnetocrystalline anisotropy and orbital moments", "method": {"name": "r²SCAN with spin–orbit coupling, in the projected form, by second variation, summed by tetrahedra", "program": "dft", "known_error": "On 20 ferromagnetic metals in our tests, given their measured structures and orders, it had the measured easy direction for 16 and the anisotropy constant within a factor of two for 10, but another order can reverse its sign. r²SCAN has no unique form for spins that can tilt. On 60 random magnets with small cells, in the DFT code but with smearing, older PAW data and coarser k-meshes, the spin–orbit part in its multicollinear form, which we trust less, differed from the projected form's by a median of 21%, and had the other sign for 6. In the projected form, second variation came within 10% of self-consistent runs for 56 of the 58 of those that had both."}, "notes": ["The anisotropy field is 2K/M, the magnetic hardness is √(K/μ₀M²), and the bound on the energy product is for a coercivity as large as that field.", "With so heavy an element, second variation can be a third off a self-consistent result.", "The anisotropy is for 0 K, and includes the dipolar energy. We haven't tested the orbital moments against measurements.", "An element's sites are numbered as they come in the structure.", "The remaining notes are on the crystal's structure and ground state.", "r²SCAN can give a metal moments that are too large, or that the real one lacks, and can choose the wrong order."], "structure": {"cell": {"a": 3.915, "c": 14.855}, "sites": [["Mn", "2a", 0, 0, 0], ["Pt", "2b", 0, 0, 0.5], ["Pt", "8g", 0, 0.5, 0.1306], ["Cu", "4e", 0, 0, 0.2506]], "relaxed_in": "r²SCAN", "starting_structure": "a calculated one from the Alexandria database"}, "values": {"anisotropy_constant_MJ_per_m3": 5.02, "anisotropy_energy_meV_per_magnetic_atom": 3.6, "easy_axis": "c", "direction_is_clear_of_the_k_point_error": true, "anisotropy_field_T": 23, "magnetic_hardness_parameter": 4.53, "bound_on_the_energy_product_kJ_per_m3": 61, "spin_magnetisation_T": 0.55, "orbital_moments_μB": {"spins along c": {"Mn": 0.026, "Pt1": 0.038, "Pt2": 0.034, "Cu": -0.002}, "spins along a": {"Mn": 0.029, "Pt1": 0.047, "Pt2": 0.048, "Cu": -0.007}}}, "ground_state": {"method": "r²SCAN", "program": "dft", "energy_above_hull_meV_per_atom": 20, "magnetic_order": "ferromagnetic"}, "notes_on_the_results": {"notes": ["Spin–orbit coupling is added to the collinear state by second variation. In r²SCAN the spin moments within atomic spheres are Mn 4.08, Pt1 0.38, Pt2 0.22, Cu 0.05 μB. The magnetic atoms are taken to be those of Mn.", "The easy axis is c. Spins at right angles to it, along a, cost 3.56 meV per magnetic atom more, so K = 5.02 MJ/m³, to within about 0.11 from the k-points and how they are summed.", "In meV per magnetic atom, the energy along a less that along c is made of +3.48 from spin–orbit coupling in second variation with smearing, +0.15 from removing the smearing and −0.06 from the dipolar fields between the atoms (without a sample's shape). Half the change in each element's spin–orbit energy is Mn −0.08, Pt +3.25, Cu +0.15. That splits what two elements cause together equally between them, and would add up to the first part if second order were exact.", "Orbital moments are means over a site's atoms, projected on orthogonalised (Löwdin) atomic orbitals, in second variation, and positive where parallel to the atom's spin.", "The dipolar part is summed over the spin density of the run without spin–orbit coupling. It leaves out each atom's field on itself, taking an atom to be all the points that lie nearest to it.", "In its projected form, r²SCAN sees the spin density only along the direction that is being tested, so a tilt of the spins away from that direction has no exchange field.", "The finest k-mesh has 4,096 points. The directions' energies are summed on it by tetrahedra, which have no smearing but converge more slowly with the k-mesh. The density, the spin and orbital moments and the elements' shares have a Gaussian smearing of 0.1 eV. The PAW data and the cutoff, of 627 eV, are the defaults of the DFT code."]}, "run_times": {"this_property": ["r²SCAN single point (8 atoms, 512 k-points, spin-polarised): 66 s on 4 vCPUs (Intel Xeon).", "NumPy and SciPy, dipolar sum over the spin density: 8 s on 4 vCPUs (Intel Xeon).", "r²SCAN single point with force-theorem magnetic anisotropy, continued from the converged state, 2 runs (8 atoms, 512 k-points, spin-polarised): 2.9 min and 8.7 min (4,096-point k-mesh for the non-self-consistent bands) on 4 vCPUs (Intel Xeon).", "Together these used 51 vCPU-minutes."]}}